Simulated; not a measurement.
{"formula": "Ba3ZnB5O10(PO4)", "space_group": "Pmn2_1", "property": "lattice thermal conductivity", "of": {"temperature_K": 600}, "method": {"name": "the phonons' Boltzmann equation with three-phonon, four-phonon and isotope scattering, and wave-like tunnelling between branches, on forces from r²SCAN", "program": "The DFT code, phono3py 4.13 and FourPhonon 1.3, with our own scripts for the force constants", "known_error": "In our test of r²SCAN near 300 K on 7 crystals with such strongly damped phonons, it was typically a factor of 1.4 from the measured value, and mostly too low."}, "notes": ["The crystal is taken as perfectly ordered, and any mixing of its elements on one kind of site, as in a solid solution, would usually lower the conductivity, and greatly if their masses differ widely.", "The conductivity is a mean over directions, for the perfect lattice as it is at 0 K, whether or not that survives to this temperature.", "The force constants were fitted to the forces in 70 randomly displaced supercells, with Born charges found by perturbation theory with r²SCAN.", "The strongest bonds set the cubic forces' share, which says little of a loosely held atom.", "The carriers' medians are weighted by the heat that each mode carries, and that of the free path needn't be the product of the other two. These medians follow whichever modes still carry the heat, so more scattering can raise them.", "Branches are counted from the lowest at each wavevector.", "The phonons' mesh has 75 wavevectors, and a listed mode's share of the heat is that of all its equivalent wavevectors together. The modes nearest Γ also stand for the longer waves that the mesh misses, so their shares, and those of the lowest frequencies, depend on the mesh.", "Tunnelling between branches is in the conductivity, and is left out of the shares of the heat and of the medians.", "An element's sites are numbered in the order in which the structure lists them.", "Wavevectors q are in the reciprocal axes of the conventional cell.", "The remaining notes are on the crystal's structure and ground state.", "The gap in r²SCAN is typically 20 to 30% too narrow, by our tests."], "caution": "Some of these results are doubtful; see the notes after them.", "structure": {"cell": {"a": 10.372, "b": 7.083, "c": 8.222}, "sites": [["Ba", "2a", 0, 0.0286, 0], ["Ba", "4b", 0.2305, 0.4357, 0.2133], ["Zn", "2a", 0, 0.2406, 0.6081], ["B", "2a", 0, 0.5927, 0.4352], ["B", "4b", 0.1224, 0.8989, 0.4503], ["B", "4b", 0.2377, 0.0523, 0.7006], ["P", "2a", 0, 0.5663, 0.9362], ["O", "2a", 0, 0.3895, 0.0456], ["O", "2a", 0, 0.4025, 0.4178], ["O", "2a", 0, 0.5208, 0.7536], ["O", "2a", 0, 0.9708, 0.5102], ["O", "4b", 0.1157, 0.689, 0.4334], ["O", "4b", 0.1231, 0.6812, 0.9762], ["O", "4b", 0.1538, 0.1898, 0.7386], ["O", "4b", 0.1538, 0.9878, 0.2929], ["O", "4b", 0.2276, 0.9303, 0.5688]], "relaxed_in": "r²SCAN", "starting_structure": "a calculated one from the Materials Project"}, "values": {"conductivity_W_per_m_K": 1.1, "conductivity_by_axis_W_per_m_K": {"a": 1.3, "b": 0.87, "c": 1.1}, "isotopically_pure_conductivity_W_per_m_K": 1.1, "conductivity_in_100_nm_grains_W_per_m_K": 1.0, "conductivity_by_axis_within_one_100_nm_grain_W_per_m_K": {"a": 1.3, "b": 0.82, "c": 1.0}, "frequency_below_which_heat_is_carried_in_100_nm_grains_cm-1": {"50%": 60, "90%": 621}, "percent_of_heat_by_the_lowest_three_branches_in_100_nm_grains": 50, "lattice_thermal_diffusivity_mm2_per_s": 0.4, "isochoric_heat_capacity_MJ_per_m3_K": 2.75, "heat_carriers": {"median_free_path_nm": 4.0, "median_speed_km_per_s": 2.3, "median_lifetime_ps": 1.9, "percent_of_heat_capacity_that_carries_half_the_heat": 0.62}, "frequency_below_which_heat_is_carried_cm-1": {"50%": 50, "90%": 615}, "percent_of_heat_by_frequency_cm-1": {"0 to 100": 66, "100 to 200": 6, "200 to 300": 7, "300 to 400": 4, "400 to 500": 3, "500 to 600": 3, "600 to 700": 5, "700 to 800": 1, "over 800": 4}, "percent_of_heat_by_branch": {"1": 22, "2": 23, "3": 8, "4": 0, "5": 3, "6": 2, "7 to 144": 41}, "modes_that_carry_the_most_heat": [{"branch": 2, "at": "q = (0, 1/5, 0)", "equivalent_wavevectors": 2, "frequency_cm-1": 29, "speed_km_per_s": 2.8, "lifetime_ps": 9.2, "percent_of_heat": 4.6}, {"branch": 1, "at": "q = (1/3, 0, 0)", "equivalent_wavevectors": 2, "frequency_cm-1": 33, "speed_km_per_s": 2.9, "lifetime_ps": 6.7, "percent_of_heat": 4.3}, {"branch": 2, "at": "q = (0, 0, 1/5)", "equivalent_wavevectors": 2, "frequency_cm-1": 31, "speed_km_per_s": 3.6, "lifetime_ps": 6.0, "percent_of_heat": 4.0}, {"branch": 2, "at": "q = (1/3, 0, 1/5)", "equivalent_wavevectors": 4, "frequency_cm-1": 36, "speed_km_per_s": 2.6, "lifetime_ps": 4.8, "percent_of_heat": 3.8}, {"branch": 2, "at": "q = (0, 1/5, 1/5)", "equivalent_wavevectors": 4, "frequency_cm-1": 41, "speed_km_per_s": 2.9, "lifetime_ps": 4.3, "percent_of_heat": 3.8}, {"branch": 3, "at": "q = (0, 0, 1/5)", "equivalent_wavevectors": 2, "frequency_cm-1": 40, "speed_km_per_s": 3.4, "lifetime_ps": 5.9, "percent_of_heat": 3.5}, {"branch": 1, "at": "q = (0, 1/5, 0)", "equivalent_wavevectors": 2, "frequency_cm-1": 24, "speed_km_per_s": 2.3, "lifetime_ps": 9.4, "percent_of_heat": 3.1}, {"branch": 1, "at": "q = (0, 1/5, 1/5)", "equivalent_wavevectors": 4, "frequency_cm-1": 36, "speed_km_per_s": 2.4, "lifetime_ps": 5.2, "percent_of_heat": 3.1}], "heat_capacity_weighted_anharmonic_linewidth_percent_of_frequency": 6.0, "that_linewidth_without_four_phonon_scattering_percent": 4.0, "cubic_forces_at_classical_thermal_displacements_percent_of_harmonic": 18, "four_phonon_percent_of_heat_carrying_phonons_scattering": 15, "tunnelling_percent_of_conductivity": 51}, "ground_state": {"method": "r²SCAN", "program": "dft", "energy_above_hull_meV_per_atom": 0, "magnetic_order": "none"}, "notes_on_the_results": {"notes": ["The conductivity would be 9% higher without four-phonon scattering, and unchanged in the relaxation-time approximation.", "Our own correction for the longest sound waves, which phono3py's mesh samples poorly, gives 9% of the conductivity.", "The grains' walls are taken to scatter every phonon. The conductivity in grains includes 0.56 W/(m K) of tunnelling, which was calculated again with the walls' scattering added to the modes' widths. The values by axis within one grain include tunnelling.", "Tunnelling isn't calculated again for the mean values without four-phonon scattering and with one isotope of each element, but is held at 0.56 W/(m K).", "By the fitted force constants, the lowest optical mode at Γ is 47 cm⁻¹, with 84% of its kinetic energy on Ba (58% on Ba2 and 26% on Ba1) and 10% on O; and the lowest mode of the waves that double the cell, at q = (0, 0, 1/2), is 39 cm⁻¹, moving the atoms mostly along b, with 72% of its kinetic energy on Ba (51% on Ba2 and 22% on Ba1) and 16% on O. Under 40 cm⁻¹ the fit can be off by tens of cm⁻¹, and can hide a weak instability. A mode can be low because its atoms are heavy, so these shares needn't show which atom is held most loosely.", "At 600 K its phonons are strongly damped. Heat then also shifts their frequencies, which is left out, and can change the value by a third or more.", "A separate calculation of its harmonic spectrum, by frozen waves, found no imaginary mode at its own wavevectors."]}, "run_times": {"this_property": ["Drawing of randomly displaced supercells: 7 s on 4 vCPUs (AMD EPYC).", "r²SCAN single point, 74 runs: from 11 s (192 atoms, 2 k-points) to 73 s (240 atoms, 6 k-points) on 16 vCPUs (AMD EPYC), summing to 33 min.", "r²SCAN DFPT permittivity and Born charges with their ground state (48 atoms, 24 k-points, further k-points of its own for the field's response): 41 s on 16 vCPUs (AMD EPYC).", "phono3py and FourPhonon, phonon Boltzmann transport with three-phonon scattering and randomly sampled four-phonon processes, after a fit of force constants to given forces (48 atoms, 75 three-phonon q-points): 19 min on 16 vCPUs (AMD EPYC).", "Together these used 14 vCPU-hours."]}}